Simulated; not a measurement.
{"formula": "ZnGaAlTe3Se", "space_group": "P1", "property": "orbital make-up of the electronic states", "method": {"name": "r²SCAN+rVV10, with Löwdin's projections of the states", "program": "our DFT code", "known_error": "In our tests on 61 crystals, our DFT code and VASP agreed within 0.05 eV on a centre and 1 point on a share nine times in ten, but another choice of orbitals often changes a share by 10 to 60% of itself, and typically moves a centre by 0.1 eV, or by 0.3 for an early metal's d and 0.7 for a metal's p."}, "notes": ["Our DFT code projects the states on free atoms' orbitals, made orthogonal by Löwdin's method, and our own script averages over energy, so counts and shares are approximate.", "A shell's centre is the mean energy of the middle 80% of its filled states, over all its element's atoms, and its marks are the means around their 10% and 90% points. Its count includes its share of the bonds, so a formally empty shell has one too.", "In our tests against measurement (in arXiv:1505.05245 and arXiv:2007.11150), r²SCAN put the d states of Zn and Cd 1.6 to 3.2 eV too high.", "Energies are from the valence-band top, and states are counted down to −17 eV. A shell may have gaps between its marks, so its centre is a mean and needn't be a level. Weight in a distant band can pull a mark far out, and the centre too.", "The shares of the highest filled and the lowest empty state are means over any states that are degenerate with them. Those within 0.3 eV can differ, since a flatter band nearby can outweigh that state.", "The rest of the states lies in shells that aren't named, such as most elements' outer s, or in no orbital, as between the atoms. Most metals' empty p shells aren't projected on, so their neighbours' counts and shares take in part of that weight.", "These states are calculated without spin–orbit coupling, which would split Se 4p and Te 5p.", "The remaining notes are on the crystal's structure and ground state.", "The gap in r²SCAN+rVV10 is typically 20 to 30% too narrow, by our tests.", "With spin–orbit coupling a gap in r²SCAN+rVV10 is usually too narrow, so it needn't be nearer the real one than the gap without."], "structure": {"cell": {"a": 5.88, "b": 5.888, "c": 7.097, "alpha": 114.34, "beta": 113.47, "gamma": 90.9}, "sites": [["Zn", "1a", 0, 0, 0], ["Ga", "1a", 0.7545, 0.2795, 0.5137], ["Al", "1a", 0.5208, 0.5218, 0.9972], ["Te", "1a", 0.1401, 0.1224, 0.7361], ["Te", "1a", 0.3795, 0.8783, 0.2717], ["Te", "1a", 0.9107, 0.4169, 0.2707], ["Se", "1a", 0.6247, 0.6392, 0.7482]], "relaxed_in": "r²SCAN+rVV10", "starting_structure": "a calculated one from the Open Quantum Materials Database"}, "values": {"filled_shells": {"Zn 3d": {"electrons_per_atom": 10.0, "centre_eV": -6.83, "lower_mark_eV": -6.9, "upper_mark_eV": -6.6}, "Ga 4s": {"electrons_per_atom": 1.1, "centre_eV": -6.99, "lower_mark_eV": -12.1, "upper_mark_eV": -4.2}, "Ga 4p": {"electrons_per_atom": 1.9, "centre_eV": null, "lower_mark_eV": null, "upper_mark_eV": -1.4}, "Al 3p": {"electrons_per_atom": 1.8, "centre_eV": null, "lower_mark_eV": null, "upper_mark_eV": -1.5}, "Te 5s": {"electrons_per_atom": 1.7, "centre_eV": -10.85, "lower_mark_eV": -11.6, "upper_mark_eV": -6.4}, "Te 5p": {"electrons_per_atom": 4.5, "centre_eV": -2.27, "lower_mark_eV": -5.2, "upper_mark_eV": -0.5}, "Se 4p": {"electrons_per_atom": 4.7, "centre_eV": -2.87, "lower_mark_eV": -5.7, "upper_mark_eV": -1.0}}, "shares_within_0.3_eV_of_the_valence_band_top_percent": {"Te 5p": 80, "Se 4p": 10, "Al 3p": 2, "Te 5s": 2, "Ga 4p": 2, "Zn 3d": 1, "the rest": 3}, "shares_within_0.3_eV_of_the_conduction_band_bottom_percent": {"Te 5p": 35, "Ga 4s": 34, "Se 4p": 8, "Al 3p": 6, "Ga 4p": 2, "Te 5s": 1, "the rest": 13}, "shares_of_the_highest_filled_state_percent": {"Te 5p": 79, "Se 4p": 13, "Te 5s": 1, "Al 3p": 1, "Zn 3d": 1, "Ga 4p": 1, "the rest": 3}, "shares_of_the_lowest_empty_state_percent": {"Ga 4s": 36, "Te 5p": 36, "Se 4p": 8, "Al 3p": 5, "Ga 4p": 1, "the rest": 13}}, "ground_state": {"method": "r²SCAN+rVV10", "program": "our DFT code", "energy_above_hull_meV_per_atom": 27, "magnetic_order": "none"}, "notes_on_the_results": {"notes": ["Part of Ga 4p lies far down, among the s bands, which pull its lower mark down to −11.7 eV, and can pull its centre too, which comes out at −4.83 eV, so neither is given as a value.", "Part of Al 3p lies far down, among the s bands, which pull its lower mark down to −11.9 eV, and can pull its centre too, which comes out at −5.03 eV, so neither is given as a value."]}, "run_times": {"this_property": ["Our DFT code, r²SCAN+rVV10 single point with density of states (7 atoms, 5×5×5 k-mesh, 1,210-point k-mesh for the density of states): 67 s on 16 vCPUs (AMD EPYC)."]}}